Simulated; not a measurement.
{"formula": "(NH4)(N3)", "space_group": "Pmna", "property": "effective masses", "method": {"name": "r²SCAN+rVV10 without spin–orbit coupling or phonons, as the bare bands' conductivity masses, averaged over each edge's carriers at 300 K", "program": "The DFT code and BoltzTraP2 26.3.1"}, "notes": ["A carrier's mass is the harmonic mean over directions.", "The distance to the next band is the least at one k-point, among the states within 0.1 eV of the edge.", "Coordinates of k are in the reciprocal axes of the conventional cell.", "The remaining notes are on the crystal's structure and ground state.", "r²SCAN makes azides too stable beside N₂. So an azide can seem stable though the real one would release energy by giving off N₂.", "In a crystal of molecules, the gap in r²SCAN+rVV10 was typically 35 to 45% narrower than by G₀W₀ in our tests."], "caution": "Some of these results are doubtful; see the notes after them.", "values": {"electron_mass_mₑ": 1.4, "electron_masses_by_direction_mₑ": {"along a": 1.1, "along c": 1.3, "along b": 2.0}, "electron_density_of_states_mass_mₑ": 1.3, "effective_density_of_conduction_states_at_300_K_per_cm3": 3.8e+19, "conduction_bottom_at": "zone-boundary point k = (0, 0.5, 0)", "distance_to_the_next_conduction_band_eV": 0.44, "hole_mass_mₑ": 4.8, "hole_masses_by_direction_mₑ": {"along b": 2.7, "along a": 6.1, "along c": 10}, "hole_density_of_states_mass_mₑ": 4.6, "effective_density_of_valence_states_at_300_K_per_cm3": 2.5e+20, "valence_top_at": "Γ", "distance_to_the_next_valence_band_eV": 0.0}, "structure": {"cell": {"a": 8.833, "b": 3.68, "c": 8.565}, "sites": [["N", "2a", 0, 0, 0], ["N", "2b", 0.5, 0, 0], ["N", "4e", 0.133, 0, 0], ["N", "4g", 0.25, 0.4568, 0.25], ["N", "4h", 0, 0.1017, 0.63], ["H", "8i", 0.1632, 0.3815, 0.708], ["H", "8i", 0.2097, 0.2945, 0.1605]], "relaxed_in": "r²SCAN+rVV10", "starting_structure": "a measured one from the Crystallography Open Database"}, "ground_state": {"method": "r²SCAN+rVV10", "program": "dft", "energy_above_hull_meV_per_atom": 178, "magnetic_order": "none"}, "notes_on_the_results": {"notes": ["The remaining notes are on the crystal's structure and ground state.", "Its volume ends 5% smaller than in the measured structure from which it began. The calculation leaves out thermal and zero-point expansion."], "on_the_method": {"known_error": "We have no test on crystals of molecules or on bands as narrow as its holes', whose masses depend strongly on the functional, and whose real carriers often hop as small polarons."}}, "run_times": {"this_property": ["r²SCAN+rVV10 single point with band energies, 5 runs (32 atoms, 32 k-points): from 8 s to 25 s (both of those: bands at 320 k-points) on 16 vCPUs, summing to 68 s.", "BoltzTraP2, band interpolation and Boltzmann transport (32 atoms, 9 bands, 366 irreducible k-points): 6 s on 4 vCPUs (AMD EPYC).", "Together these used 19 vCPU-minutes."]}}